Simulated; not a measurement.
{"formula": "La8ZnIn3", "space_group": "Cmc2_1", "property": "electric field gradients and quadrupole couplings", "method": {"name": "r²SCAN", "program": "dft", "known_error": "In our tests on 74 crystals, 83 quadrupole couplings of various elements lay typically 10% from the measured ones, and within 25% four times in five, though small ones can be far off."}, "notes": ["The gradients are for atoms at rest. Vzz is the tensor's principal value of largest size. A coupling is the size of eQVzz/h, for the isotope's tabulated quadrupole moment Q (Stone, IAEA, INDC(NDS)-0833, 2021). A site's number counts its element's sites in the structure's order.", "Spin–orbit coupling is left out, which can move the gradients at and beside In. In our tests it moved some heavy elements' by next to nothing, and Bi's in Bi₂Se₃ by over half."], "caution": "Some of these results are doubtful; see the notes after them.", "structure": {"cell": {"a": 11.133, "b": 19.484, "c": 7.096}, "sites": [["La", "4a", 0, 0.0059, 0], ["La", "4a", 0, 0.1697, 0.2364], ["La", "4a", 0, 0.3331, 0.8188], ["La", "4a", 0, 0.4718, 0.4745], ["La", "8b", 0.2145, 0.2679, 0.4753], ["La", "8b", 0.2451, 0.4142, 0.2219], ["Zn", "4a", 0, 0.3317, 0.2577], ["In", "4a", 0, 0.1672, 0.7318], ["In", "8b", 0.2491, 0.0815, 0.228]], "relaxed_in": "r²SCAN", "starting_structure": "a guess, made by putting other elements into another crystal's structure, and relaxing or resizing it with learned potentials"}, "values": {"sites": {"La1": {"Vzz_1e21_V_per_m2": 4.03, "asymmetry": 0.61, "isotope": "139La", "quadrupole_coupling_size_MHz": 20.1, "highest_NQR_line_MHz": 4.14}, "La2": {"Vzz_1e21_V_per_m2": -11.6, "asymmetry": 0.4, "isotope": "139La", "quadrupole_coupling_size_MHz": 57.5, "highest_NQR_line_MHz": 12.1}, "La3": {"Vzz_1e21_V_per_m2": 2.96, "asymmetry": 0.28, "isotope": "139La", "quadrupole_coupling_size_MHz": 14.7, "highest_NQR_line_MHz": 3.13}, "La4": {"Vzz_1e21_V_per_m2": -5.86, "asymmetry": 0.75, "isotope": "139La", "quadrupole_coupling_size_MHz": 29.2, "highest_NQR_line_MHz": 5.88}, "La5": {"Vzz_1e21_V_per_m2": -5.97, "asymmetry": 0.58, "isotope": "139La", "quadrupole_coupling_size_MHz": 29.7, "highest_NQR_line_MHz": 6.15}, "La6": {"Vzz_1e21_V_per_m2": -10.1, "asymmetry": 0.47, "isotope": "139La", "quadrupole_coupling_size_MHz": 50.5, "highest_NQR_line_MHz": 10.6}, "Zn": {"Vzz_1e21_V_per_m2": 2.36, "asymmetry": 0.02, "isotope": "67Zn", "quadrupole_coupling_size_MHz": 6.97, "highest_NQR_line_MHz": 2.09}, "In1": {"Vzz_1e21_V_per_m2": -1.74, "asymmetry": 0.06, "Vzz_axis": "at 62° to its shortest bond (to La)", "isotope": "115In", "quadrupole_coupling_size_MHz": 32.5, "highest_NQR_line_MHz": 5.41}, "In2": {"Vzz_1e21_V_per_m2": -2.91, "asymmetry": 0.46, "Vzz_axis": "at 58° to its shortest bond (to La)", "isotope": "115In", "quadrupole_coupling_size_MHz": 54.3, "highest_NQR_line_MHz": 8.89}}}, "ground_state": {"method": "r²SCAN", "program": "dft", "energy_above_hull_meV_per_atom": 0, "magnetic_order": "none"}, "notes_on_the_results": {"notes": ["By Löwdin's projections, In1's p orbital along the axis of Vzz holds 0.82 electrons, and the two across it 0.81 each on average; In2's p orbital along the axis of Vzz holds 0.82 electrons, and the two across it 0.80 each on average. These counts move charge from anions to cations, so they compare only between sites with like neighbours, and to about 0.03 electron. In our tests an imbalance of under 0.2 electron followed the gradient poorly.", "At La1, La2, La3, La4, La5, La6 and Zn, a coarser mesh of k-points may change the gradient by up to a quarter, or by 0.04 × 10²¹ V/m² where it is small."]}, "run_times": {"this_property": ["r²SCAN single point with electric field gradients, 2 runs (24 atoms): 30 s (120 k-points) and 56 s (240 k-points) on 16 vCPUs (AMD EPYC).", "r²SCAN single point (24 atoms, 120 k-points): 1.9 min on 16 vCPUs (Intel Xeon).", "Together these used 54 vCPU-minutes."]}}